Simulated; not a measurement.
{"property": "binding energies and charge levels of a defect pair", "host": "bixbyite Y₂O₃", "formula": "Y2O3", "space_group": "Ia-3", "defect": "Zr on a site of Y next to a vacancy of O", "symbol": "Zr_Y–v_O", "method": "The defects' values and the gaps are calculated by DFT, and not measured. The main ones are the hybrid HSE06's, with PBE0's and r²SCAN's beside them where those were obtained. The program is the DFT code, a plane-wave PAW code, at 420 eV, with one mean-value k-point in each supercell. In every functional the cell is held at r²SCAN's lattice, and the host's sites and the distances between them are r²SCAN's. At each charge r²SCAN relaxed many starts in the small cell (sites, bonds made or broken, spins and random moves), and the best of those in the main cell. HSE06 then relaxed the best few at the charges that might be stable, with further starts where a carrier might settle on one atom. PBE0, whose gap is wider, relaxed HSE06's lowest states again. Charged cells have Kumagai and Oba's correction (Phys. Rev. B 89, 195205), by our own code, with the static permittivity. Band edges are the perfect crystal's in the same functional, a hybrid's from a coarse mesh plus r²SCAN's change to a fine one, and they aren't shifted to the measured gap. As a check of the size, r²SCAN's lowest structures were relaxed again in the large cell. There is no spin–orbit coupling, dispersion term or vibrational energy. Each run's spin is collinear and fixed. Open shells with no net spin were tried only on dangling bonds in a covalent crystal, or where some moments had turned over by themselves. Holes on separate anions were mostly tried only with parallel spins, so their net spin is undecided.", "known_error": "Against 60 measured levels of pairs, most of them in Si and none a deep one in an oxide, this method's HSE06 missed by 0.09 eV on average and by at most 0.42, so close levels or spins may be in the wrong order, and 14 of the 60 came out metastable or at or beyond a band's edge. Against 18 measured binding energies HSE06 missed by 0.21 eV on average and by at most 0.74, nearly always binding too strongly. Other functionals' values weren't checked against measurements. Levels in wide-gap oxides and nitrides are probably less sure, since they move with the share of exact exchange. The large cell moved about 95% of r²SCAN's levels and bindings by 0.09 eV or less, though it tends to move a layered host's further. Searching 61 defects again, with three times the random moves, found a lower state in HSE06 for 5 of them, by 0.2 to 0.5 eV, and at 7 of 183 stable charges.", "definitions": "The two parts are nearest neighbours of their kinds of site, and an interstitial lies beside its partner or on an atom beside it. A binding energy is the separate parts' energy less the pair's, so it's positive where they attract. At a fixed charge the parts share it in the cheapest way that their counted states allow, which may leave a hole (h⁺) or an electron (e⁻) to the crystal. At a given Fermi level each has its own stable charge, and electrons come and go at that level. A neutral defect is the lowest of its neutral state and its charged ones with their carriers given to the crystal, at the band's edge or self-trapped. Each charge has the lowest sites, shape and spin that were found for it, so a level may join states on unlike sites. Levels are thermodynamic. Stable charges, structures and unlabelled values are HSE06's. A level at or just beyond an edge is of a localised state, and may lie inside the real gap, above all where HSE06's is too narrow. Another functional's values are for the same charges, from its own valence band, and may lie outside its own gap. They're left out where no such state was obtained in it, or its lowest isn't counted. A state isn't counted if a carrier has over 30% of its weight spread on the far half of the atoms, so shallow, hydrogen-like levels are missing, and such a donor or acceptor shows as charged across the gap. Nor is one in which the host breaks down at an extreme charge, by joining its anions with more holes than the parts bring or by further atoms leaving their sites, though most that have a milder charge's shape do count, as do most pairs with v_O at +2. Such states weren't searched in full. A state's energy is its cell's less the perfect cell's, with its electrons exchanged at the valence band's top and no reservoir for its atoms. Its nearest atoms are in Å from its middle. An atom's moment is the spin in its share of the cell, which can be a neighbour's dangling bond's. A small v is a vacancy.", "notes_with_values_in_HSE06_unless_they_name_another_method": ["Some of these results are doubtful; see the notes after them."], "band_gap_eV": {"HSE06": 5.66, "PBE0": 6.38, "r2SCAN": 4.68}, "binding_energies": {"at_fixed_charge": [{"reaction": "Zr_Y(+1) + v_O(+2) → Zr_Y–v_O(+3)", "binding_eV": {"HSE06": -0.47, "PBE0": -0.47, "r2SCAN": -0.47, "r2SCAN_in_the_large_cell": -0.48}}, {"reaction": "Zr_Y(+1) + v_O(+1) → Zr_Y–v_O(+2)", "binding_eV": {"HSE06": -0.28, "PBE0": -0.28, "r2SCAN": -0.28, "r2SCAN_in_the_large_cell": -0.28}}, {"reaction": "Zr_Y(+1) + v_O(0) → Zr_Y–v_O(+1)", "binding_eV": {"HSE06": 0.15, "PBE0": 0.15, "r2SCAN": 0.18, "r2SCAN_in_the_large_cell": 0.18}}, {"reaction": "Zr_Y(0) + v_O(0) → Zr_Y–v_O(0)", "binding_eV": {"HSE06": 0.33, "PBE0": 0.32, "r2SCAN": 0.37, "r2SCAN_in_the_large_cell": 0.36}}, {"reaction": "Zr_Y(-1) + v_O(0) → Zr_Y–v_O(-1)", "binding_eV": {"HSE06": 0.36, "PBE0": 0.35, "r2SCAN": 0.41, "r2SCAN_in_the_large_cell": 0.39}}, {"reaction": "Zr_Y(-1) + v_O(-1) → Zr_Y–v_O(-2)", "binding_eV": {"HSE06": 0.17, "PBE0": 0.16, "r2SCAN": 0.18, "r2SCAN_in_the_large_cell": 0.17}}], "by_fermi_level_in_HSE06": [{"fermi_level": "the host's own trapped hole's", "reaction": "Zr_Y(+1) + v_O(+2) → Zr_Y–v_O(+3)", "binding_eV": {"HSE06": -0.47}}, {"fermi_level": "mid-gap", "reaction": "Zr_Y(+1) + v_O(+2) → Zr_Y–v_O(+3)", "binding_eV": {"HSE06": -0.47}}, {"fermi_level": "the conduction band's bottom", "reaction": "Zr_Y(-1) + v_O(-1) → Zr_Y–v_O(-2)", "binding_eV": {"HSE06": 0.17}}], "between_neutral_defects_in_HSE06": {"binding_eV": {"HSE06": 0.33}, "with_their_carriers_in_the_crystal": []}, "further_apart_in_r2SCAN": {"charge": 3, "about": "Some pairings beyond nearest neighbours, on the nearest pair's kinds of site, each relaxed once at its spin, with no search. A negative energy means that it's bound more strongly.", "pairings": [{"sites_apart_Å": 4.0, "energy_above_the_nearest_pair_eV": {"r2SCAN": 0.06}}, {"sites_apart_Å": 4.22, "energy_above_the_nearest_pair_eV": {"r2SCAN": -0.01}}, {"sites_apart_Å": 4.47, "energy_above_the_nearest_pair_eV": {"r2SCAN": -0.08}}, {"sites_apart_Å": 4.49, "energy_above_the_nearest_pair_eV": {"r2SCAN": -0.08}}, {"sites_apart_Å": 4.5, "energy_above_the_nearest_pair_eV": {"r2SCAN": 0.03}}, {"sites_apart_Å": 4.51, "energy_above_the_nearest_pair_eV": {"r2SCAN": 0.03}}, {"sites_apart_Å": 4.97, "energy_above_the_nearest_pair_eV": {"r2SCAN": -0.01}}, {"sites_apart_Å": 5.23, "energy_above_the_nearest_pair_eV": {"r2SCAN": 0.06}}]}}, "stable_charges_in_HSE06": [3, 2, 1, 0, -1, -2], "charge_transition_levels": [{"transition": "(+3/+2)", "above_valence_band_eV": {"HSE06": 2.87, "PBE0": 3.24, "r2SCAN": 2.06, "r2SCAN_in_the_large_cell": 2.1}, "below_conduction_band_in_HSE06_eV": 2.79}, {"transition": "(+2/+1)", "above_valence_band_eV": {"HSE06": 3.75, "PBE0": 4.13, "r2SCAN": 3.02, "r2SCAN_in_the_large_cell": 3.03}, "below_conduction_band_in_HSE06_eV": 1.91}, {"transition": "(+1/0)", "above_valence_band_eV": {"HSE06": 4.95, "PBE0": 5.35, "r2SCAN": 4.13, "r2SCAN_in_the_large_cell": 4.12}, "below_conduction_band_in_HSE06_eV": 0.71}, {"transition": "(0/-1)", "above_valence_band_eV": {"HSE06": 5.29, "PBE0": 5.68, "r2SCAN": 4.57, "r2SCAN_in_the_large_cell": 4.56}, "below_conduction_band_in_HSE06_eV": 0.37}, {"transition": "(-1/-2)", "above_valence_band_eV": {"HSE06": 5.58, "PBE0": 5.97, "r2SCAN": 4.78, "r2SCAN_in_the_large_cell": 4.76}, "below_conduction_band_in_HSE06_eV": 0.08}], "levels_at_or_just_beyond_an_edge_in_HSE06": [{"transition": "(-2/-3)", "above_valence_band_eV": {"HSE06": 5.89, "r2SCAN": 5.1}, "below_conduction_band_in_HSE06_eV": -0.24}], "parts_alone": {"Zr_Y": {"stable_charges_in_HSE06": [1, 0, -1], "charge_transition_levels": [{"transition": "(+1/0)", "above_valence_band_eV": {"HSE06": 5.12, "PBE0": 5.52, "r2SCAN": 4.32, "r2SCAN_in_the_large_cell": 4.31}, "below_conduction_band_in_HSE06_eV": 0.54}, {"transition": "(0/-1)", "above_valence_band_eV": {"HSE06": 5.32, "PBE0": 5.71, "r2SCAN": 4.61, "r2SCAN_in_the_large_cell": 4.58}, "below_conduction_band_in_HSE06_eV": 0.34}]}, "v_O": {"stable_charges_in_HSE06": [2, 1, 0, -1], "charge_transition_levels": [{"transition": "(+2/+1)", "above_valence_band_eV": {"HSE06": 3.05, "PBE0": 3.42, "r2SCAN": 2.26, "r2SCAN_in_the_large_cell": 2.3}, "below_conduction_band_in_HSE06_eV": 2.61}, {"transition": "(+1/0)", "above_valence_band_eV": {"HSE06": 4.18, "PBE0": 4.56, "r2SCAN": 3.48, "r2SCAN_in_the_large_cell": 3.49}, "below_conduction_band_in_HSE06_eV": 1.47}, {"transition": "(0/-1)", "above_valence_band_eV": {"HSE06": 5.39, "PBE0": 5.78, "r2SCAN": 4.55, "r2SCAN_in_the_large_cell": 4.53}, "below_conduction_band_in_HSE06_eV": 0.27}], "levels_at_or_just_beyond_an_edge_in_HSE06": [{"transition": "(-1/-2)", "above_valence_band_eV": {"HSE06": 5.86, "PBE0": 6.26, "r2SCAN": 5.12, "r2SCAN_in_the_large_cell": 5.13}, "below_conduction_band_in_HSE06_eV": -0.2, "below_conduction_band_in_PBE0_eV": 0.12}]}}, "states": [{"method": "HSE06", "charge": 3, "stable_for_fermi_levels_eV": [0.0, 2.87], "net_spin_μB": 0, "structure": "One Zr lies on a 6-fold site of Y, with 5 O at 1.97 to 2.15 Å. A 4-fold site of O is empty, 2.56 Å from the Zr.", "energy_eV": {"HSE06": 226.392}, "of_which_Kumagai_Oba_correction_eV": 0.972, "nearest_atoms": ["Zr 0.69 0.83 -0.69", "O 2.17 1.68 -1.67", "O -0.16 -0.65 -1.78", "O -0.18 1.82 0.89", "O 1.91 -0.36 0.54", "O -0.58 2.12 -1.83", "Y -1.84 -2.10 -1.06", "Y -1.83 0.82 2.21", "Y 1.10 -1.71 2.22", "O -0.33 -0.39 3.37", "O -2.66 -3.01 0.70"], "next_state_found": {"method": "HSE06", "higher_by_eV": {"HSE06": 0.03}, "net_spin_μB": 0, "structure": "One Zr lies 0.31 Å from a 6-fold site of Y, with 5 O at 1.99 to 2.13 Å. A 4-fold site of O is empty, 2.56 Å from the Zr."}}, {"method": "HSE06", "charge": 2, "stable_for_fermi_levels_eV": [2.87, 3.75], "net_spin_μB": 1, "structure": "One Zr lies on a 6-fold site of Y, with 5 O at 2.01 to 2.17 Å. A 4-fold site of O is empty, 2.47 Å from the Zr. Its largest moments, in μB, are 0.20 on Y, 0.19 on Y, 0.17 on Y and 0.12 on Zr.", "energy_eV": {"HSE06": 229.258}, "of_which_Kumagai_Oba_correction_eV": 0.406, "nearest_atoms": ["Zr 0.66 0.80 -0.67", "O 2.16 1.69 -1.68", "O -0.12 -0.61 -1.96", "O -0.13 1.91 0.89", "O 2.03 -0.29 0.49", "O -0.58 2.14 -1.83", "Y -1.76 -2.01 -1.00", "Y 1.03 -1.64 2.12", "Y -1.77 0.77 2.13", "O -0.32 -0.35 3.45", "O -2.71 -3.07 0.67"], "next_state_found": {"method": "HSE06", "higher_by_eV": {"HSE06": 0.07}, "net_spin_μB": 1, "structure": "One Zr lies on a 6-fold site of Y, with 5 O at 2.06 to 2.17 Å. A 4-fold site of O is empty, 2.45 Å from the Zr. Its largest moments, in μB, are 0.24 on Zr, 0.17 on Y, 0.15 on Y and 0.12 on Y."}}, {"method": "HSE06", "charge": 1, "stable_for_fermi_levels_eV": [3.75, 4.95], "net_spin_μB": 0, "structure": "One Zr lies on a 6-fold site of Y, with 5 O at 2.08 to 2.22 Å. A 4-fold site of O is empty, 2.38 Å from the Zr.", "energy_eV": {"HSE06": 233.008}, "of_which_Kumagai_Oba_correction_eV": 0.083, "nearest_atoms": ["Zr 0.43 0.72 0.84", "O 1.92 1.64 -0.28", "O 1.93 -0.29 1.87", "O -0.37 1.99 2.31", "O -0.82 2.02 -0.43", "O -0.82 -0.73 1.95", "Y 0.78 -2.37 -1.90", "Y -1.97 0.69 -1.91", "Y -1.94 -2.00 0.45", "O -0.53 -3.54 -0.40", "O -3.27 -0.39 -0.40", "O 1.89 -0.75 -2.95"], "next_state_found": {"method": "HSE06", "higher_by_eV": {"HSE06": 0.07}, "net_spin_μB": 0, "structure": "One Zr lies on a 6-fold site of Y, with 5 O at 2.08 to 2.19 Å. A 4-fold site of O is empty, 2.37 Å from the Zr."}}, {"method": "HSE06", "charge": 0, "stable_for_fermi_levels_eV": [4.95, 5.29], "net_spin_μB": 1, "structure": "One Zr lies on a 6-fold site of Y, with 5 O at 2.08 to 2.32 Å. A 4-fold site of O is empty, 2.56 Å from the Zr. Its largest moments, in μB, are 0.18 on Zr and 0.15 on Y.", "energy_eV": {"HSE06": 237.957}, "of_which_Kumagai_Oba_correction_eV": 0, "nearest_atoms": ["Zr 0.48 0.79 0.89", "O 1.90 -0.42 1.83", "O 1.91 1.55 -0.44", "O -0.55 1.95 2.35", "O -0.84 1.97 -0.45", "Y 0.71 -2.42 -1.97", "Y -1.98 0.61 -1.94", "O -0.87 -0.78 1.94", "Y -1.96 -2.04 0.41", "O -0.58 -3.60 -0.44", "O -3.31 -0.44 -0.43", "O 1.86 -0.82 -3.00"], "next_state_found": {"method": "HSE06", "higher_by_eV": {"HSE06": 0.09}, "net_spin_μB": 1, "structure": "One Zr lies on a 6-fold site of Y, with 5 O at 2.07 to 2.24 Å. A 4-fold site of O is empty, 2.31 Å from the Zr. Its largest moments, in μB, are 0.25 on Y and 0.14 on Y."}}, {"method": "HSE06", "charge": -1, "stable_for_fermi_levels_eV": [5.29, 5.58], "net_spin_μB": 0, "structure": "One Zr lies 0.39 Å from a 6-fold site of Y, with 5 O at 2.09 to 2.41 Å. A 4-fold site of O is empty, 2.65 Å from the Zr.", "energy_eV": {"HSE06": 243.245}, "of_which_Kumagai_Oba_correction_eV": 0.127, "nearest_atoms": ["Zr 0.50 0.82 0.91", "O 1.86 -0.50 1.79", "O 1.88 1.49 -0.53", "O -0.63 1.92 2.35", "O -0.86 1.94 -0.46", "Y -1.99 0.56 -1.95", "Y 0.66 -2.46 -2.00", "Y -1.97 -2.07 0.38", "O -0.91 -0.83 1.93", "O -0.61 -3.66 -0.47", "O -3.35 -0.48 -0.46", "O 1.86 -0.87 -3.03"], "next_state_found": {"method": "HSE06", "higher_by_eV": {"HSE06": 0.09}, "net_spin_μB": 2, "structure": "One Zr lies on a 6-fold site of Y, with 5 O at 2.10 to 2.34 Å. A 4-fold site of O is empty, 2.50 Å from the Zr. Its largest moments, in μB, are 0.35 on Zr, 0.28 on Y, 0.18 on Y, 0.11 on O and 0.11 on O."}}, {"method": "HSE06", "charge": -2, "stable_for_fermi_levels_eV": [5.58, 5.66], "net_spin_μB": 1, "structure": "One Zr lies 0.39 Å from a 6-fold site of Y, with 5 O at 2.11 to 2.43 Å. A 4-fold site of O is empty, 2.65 Å from the Zr. No atom near it has a moment of 0.1 μB.", "energy_eV": {"HSE06": 248.823}, "of_which_Kumagai_Oba_correction_eV": 0.463, "nearest_atoms": ["Zr 0.50 0.82 0.91", "O 1.90 1.49 -0.52", "O 1.87 -0.51 1.81", "O -0.63 1.91 2.34", "O -0.78 1.95 -0.45", "Y 0.67 -2.46 -1.99", "Y -1.97 -2.08 0.39", "Y -2.08 0.65 -1.87", "O -0.91 -0.85 1.96", "O -0.60 -3.68 -0.47", "O -3.35 -0.56 -0.44", "O 1.84 -0.87 -3.03"], "next_state_found": {"method": "HSE06", "higher_by_eV": {"HSE06": 0.08}, "net_spin_μB": 1, "structure": "One Zr lies on a 6-fold site of Y, with 5 O at 2.11 to 2.33 Å. A 4-fold site of O is empty, 2.23 Å from the Zr. Its largest moments, in μB, are -0.35 on Zr and 0.16 on Y. With opposed moments it may be a broken-symmetry stand-in, in which case the true spin state and the gaps to other spins may differ."}}, {"method": "HSE06", "charge": -3, "stable_for_fermi_levels_eV": null, "net_spin_μB": 2, "structure": "One Zr lies 0.37 Å from a 6-fold site of Y, with 5 O at 2.11 to 2.45 Å. A 4-fold site of O is empty, 2.62 Å from the Zr. Its largest moments, in μB, are 0.21 on Y, 0.19 on Y and 0.12 on Zr.", "energy_eV": {"HSE06": 254.718}, "of_which_Kumagai_Oba_correction_eV": 0.947}], "search": {"charges_tried": [-3, -2, -1, 0, 1, 2, 3], "r2SCAN_relaxations_in_the_small_cell": 363, "r2SCAN_relaxations_in_the_main_cell": 43, "HSE06_relaxations": 22}, "host_crystal": {"lattice": "relaxed in r²SCAN", "primitive_cell_Å": ["5.3046 5.3046 5.3046", "5.3046 -5.3046 -5.3046", "-5.3046 5.3046 -5.3046"], "atoms_Å": ["Y 0.0000 0.0000 0.0000", "Y 0.0000 5.3046 0.0000", "Y 0.0000 0.0000 -5.3046", "Y 5.3046 0.0000 0.0000", "Y -2.3069 5.3046 -2.6523", "Y 7.6115 0.0000 -2.6523", "Y 2.3069 0.0000 -2.6523", "Y 2.9977 5.3046 -2.6523", "Y 2.6523 2.9977 0.0000", "Y 2.6523 2.3069 -5.3046", "Y 7.9569 2.3069 0.0000", "Y -2.6523 2.9977 -5.3046", "Y 0.0000 2.6523 -7.6115", "Y 5.3046 2.6523 2.3069", "Y 5.3046 2.6523 -2.9977", "Y 0.0000 2.6523 -2.3069", "O 1.0434 1.4936 -3.9266", "O 4.2612 3.8110 -1.3780", "O -1.0434 3.8110 -3.9266", "O 6.3480 1.4936 -1.3780", "O 1.0434 9.1156 -1.3780", "O 4.2612 -3.8110 -3.9266", "O -1.0434 6.7981 -1.3780", "O 6.3480 -1.4936 -3.9266", "O 1.3780 6.3480 -3.8110", "O 3.9266 -1.0434 -1.4936", "O 1.3780 4.2612 -1.4936", "O 3.9266 1.0434 -3.8110", "O 3.9266 6.3480 3.8110", "O 1.3780 -1.0434 -9.1156", "O 3.9266 4.2612 1.4936", "O 1.3780 1.0434 -6.7981", "O 1.4936 6.6826 1.0434", "O 3.8110 -1.3780 -6.3480", "O 3.8110 6.6826 -1.0434", "O 1.4936 -1.3780 -4.2612", "O 3.8110 3.9266 -4.2612", "O 1.4936 1.3780 -1.0434", "O 1.4936 3.9266 -6.3480", "O 3.8110 1.3780 1.0434"], "static_permittivity_in_r2SCAN_xx_yy_zz": [12.8, 12.8, 12.8], "supercells": {"small": {"atoms": 80, "nearest_image_Å": 10.6}, "main": {"atoms": 160, "nearest_image_Å": 15, "matrix": [[-1, 1, 0], [0, -1, 1], [1, 2, 1]], "k_point": [-0.02, -0.23, -0.25]}, "large": {"atoms": 320, "nearest_image_Å": 18.4}}}, "notes_on_the_results": {"notes_with_values_in_HSE06_unless_they_name_another_method": ["Zr_Y–v_O(-1) has another spin within 0.1 eV, so its spin is undecided.", "As the cell gives it, Zr_Y would also take the charge -2 within 0.3 eV of the conduction band. That isn't counted, as those electrons may be the host's own, and so may those of any level as near to that band.", "In HSE06 the host traps a hole by itself, 0.13 eV from the band's edge, so a further one that a defect holds no more than 0.05 eV deeper isn't counted."]}, "run_times": ["search of many r²SCAN relaxations, four at a time, in the small cell, 12 runs (79 to 80 atoms): 986 to 2,512 s each on 16 vCPUs (AMD EPYC, Intel Xeon).", "r²SCAN relaxation, in the main cell, 52 runs: 56 to 365 s each on 8 vCPUs (AMD EPYC).", "HSE06 band edges, in the primitive cell (40 atoms): 18 s on 32 vCPUs (AMD EPYC).", "r²SCAN band edges, in the primitive cell, 2 runs (40 atoms): 7 to 10 s each on 32 vCPUs (AMD EPYC).", "HSE06 relaxation, in the main cell, 23 runs: 6 to 22 s each on one H100.", "r²SCAN relaxation, in the large cell, 7 runs: 5 to 18 s each on one H100.", "PBE0 relaxation, in the main cell, 7 runs: 7 to 20 s each on one H100.", "PBE0 band edges, in the primitive cell (40 atoms): 13 s on 32 vCPUs (AMD EPYC)."]}